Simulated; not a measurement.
{"formula": "BiCuP2Se6", "space_group": "R-3", "property": "spin–orbit splittings at the band edges", "method": {"name": "r²SCAN with spin–orbit coupling", "program": "dft", "known_error": "In our tests on 11 semiconductors with no atom heavier than tellurium, r²SCAN's split-off energies were typically 5% under the measured ones (in Carrier and Wei, arXiv:cond-mat/0403409), while its gaps are usually too narrow, and its spin splittings have had only one test against measurement (Sakano et al., arXiv:1205.3005)."}, "notes": ["The bands, and so the gap, were made self-consistent with spin–orbit coupling, with no atom moved.", "The crystal has an inversion, which with time reversal keeps every level twofold, so no band's spins are split.", "Coordinates of k are in the reciprocal axes of the conventional cell.", "The remaining notes are on the crystal's structure and ground state.", "r²SCAN+rVV10 puts Cu's and Ag's filled d levels too high, so such a compound's gap is typically 0.6 to 1.1 eV too narrow, and can close.", "With spin–orbit coupling a gap in r²SCAN+rVV10 is usually too narrow, so it needn't be nearer the real one than the gap without."], "caution": "The crystal's structure or ground state is in some doubt; see the notes after the results.", "values": {"r²SCAN_gap_without_the_coupling_eV": 1.25, "r²SCAN_gap_with_the_coupling_eV": 1.03, "valence_top_at": "near k = (0.19, 0.08, 1.04)", "conduction_bottom_at": "Γ", "valence_spin_splitting_meV": 0, "valence_spin_splitting_coefficient_α_eV_Å": 0, "conduction_spin_splitting_meV": 0, "conduction_spin_splitting_coefficient_α_eV_Å": 0}, "measured": ["Measured on CuBi(PSe3)2 (P-31c): band gap 1.2 eV (powder, 295 K, diffuse reflectance)."], "structure": {"cell": {"a": 6.566, "c": 80.957}, "sites": [["Bi", "6c", 0, 0, 0.0454], ["Bi", "6c", 0, 0, 0.2047], ["Cu", "6c", 0, 0, 0.3585], ["Cu", "6c", 0, 0, 0.4423], ["P", "6c", 0, 0, 0.1117], ["P", "6c", 0, 0, 0.1397], ["P", "6c", 0, 0, 0.2769], ["P", "6c", 0, 0, 0.3049], ["Se", "18f", 0.0198, 0.3405, 0.7695], ["Se", "18f", 0.0088, 0.3833, 0.1864], ["Se", "18f", 0.0156, 0.3278, 0.6861], ["Se", "18f", 0.0119, 0.6233, 0.0634]], "relaxed_in": "r²SCAN+rVV10", "starting_structure": "a measured one from the Crystallography Open Database"}, "ground_state": {"method": "r²SCAN+rVV10", "program": "dft", "energy_above_hull_meV_per_atom": 6, "magnetic_order": "none"}, "notes_on_the_results": {"notes": ["Without the coupling, neither edge is a threefold level that lies clear of the other bands, so no split-off energy is given.", "The remaining notes are on the crystal's structure and ground state.", "The crystal's relaxation moved far from the starting structure.", "The ground state's band edges weren't searched for again with spin–orbit coupling, so its gap with that may be too wide."]}, "run_times": {"this_property": ["r²SCAN single point, 2 runs (40 atoms): 22 s (16 k-points) and 88 s (49 k-points) on 4 vCPUs (Intel Xeon).", "r²SCAN single point with band energies, 3 runs (40 atoms, 16 k-points): from 45 s (bands at 19 k-points) to 98 s (bands at 18 k-points) on 4 vCPUs, summing to 3.1 min.", "r²SCAN+SOC single point with band energies (40 atoms, 16 k-points, with a search for the band edges over many further k-points): 62 s on 16 vCPUs (AMD EPYC).", "Together these used 36 vCPU-minutes."]}}